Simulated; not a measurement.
{"material": "Al0.67Sc0.33N with Ge on 18.8% of the cation sites and compensating vacancies on 6.25% of the cation sites, stress-free", "wanted": "its permittivity, stiffness and piezoelectric constants", "series": ["Wurtzites with 9 Ge on cation sites and 3 cation vacancies, in a cell of 48 formula units, stress-free: the host changes", "Al0.67Sc0.33N with 9 X on cation sites and 3 cation vacancies, in a cell of 48 formula units, stress-free: the element X changes", "Al0.67Sc0.33N with 3n Ge on cation sites and n cation vacancies, in a cell of 48 formula units, stress-free: the number n changes"], "method": "Plane-wave PAW DFT in our DFT code, at 0 K, in a neutral periodic cell of 48 formula units, Al20Sc16Ge9N48, with a smooth cutoff centred at 570 eV (510 in HSE06). Structures were searched with the learned potential PET-MAD, and relaxed on the forces of r²SCAN+rVV10. The cations are in one fixed quasi-random arrangement. Vacancies and guest anions are on the lowest sites that a search of the stress-free phase found. The cell's a and c are relaxed, and it keeps its hexagonal shape. Values in r²SCAN, PBEsol, LDA and HSE06 are each relaxed again in that functional, on its own lattice. Gaps are between the last filled and the first empty level on four k-points that include Γ, after a search for lower electronic states. Optical permittivities and Born charges are by perturbation theory, on k-points that our DFT code refines. The ions' harmonic response, the stiffness and the Berry phases are by finite differences on the k-point (¼, ¼, ¼), and in HSE06 on those four points.", "definitions": "Permittivities are relative and at fixed strain, stiffnesses are at fixed field, and piezoelectric constants are the proper ones. All are those of one domain, with no part from moving walls, hopping defects or a change of phase. Axis 3 is c, from a cation to the anion that it bonds along c, and the tensors are averaged about it. d33f = e33/C33 and e31f = e31 − e33·C13/C33 are a clamped film's, kt² = e33²/(e33² + ε₀·ε33·C33), and the sound speed is the longitudinal one at open circuit. The effective polar frequency is that at which one vibration with all the Born charges' strength would give the ions' part of the permittivity. The shifts are means along axis 3, for a field or a strain along it, and linearity is tested only there. Coordinations are Hoppe's effective ones.", "known_errors": ["Mean errors of r²SCAN+rVV10 against measurements at room temperature, with marks that were set beforehand: undoped wurtzites' stiffness, 5% on 15 values (mark 10%); undoped wurtzites' piezoelectric constants, 17% on 6 values (mark 20%); undoped wurtzites' static permittivity, 8% on 5 values (mark 15%); AlScN's stiffness, 5% on 14 values (mark 10%) and 8% on 6 changes with doping (mark 50%); AlScN's piezoelectric constants e, 10% on 11 values (mark 20%) and 22% on 2 changes with doping (mark 50%); AlScN's piezoelectric constants d, 13% on 7 values (mark 30%); d33 in wurtzite alloys other than AlScN, 57% on 4 values (mark 30%), which misses; their gain in d33, 37% on 6 changes with doping (mark 50%); AlN alloys' coupling, 36% on 7 values (mark 30%) and 65% on 2 changes with doping (mark 50%), which misses; AlN alloys' sound speed, 6% on 5 values (mark 7%) and 20% on 3 changes with doping (mark 50%); AlN alloys' static permittivity, 19% on 8 values (mark 20%); wurtzites' optical permittivity, 12% on 11 values (mark 10%) and 37% on 5 changes with doping (mark 50%), which misses.", "For AlN and its alloys alone, the sizes were off by these amounts: static permittivity −35 to +15% (9 values); constants e −13 to +24% (14 values); constants d −22 to +28% (9 values); coupling −4 to +94% (7 values); stiffness −16 to +14% (19 values); optical permittivity −6 to −3% (3 values).", "Most alloys' measured values are films' or resonators', and laboratories differ by up to about half, so that error may not all be the method's. Strained films, GaN's piezoelectric constants and hosts other than AlN, GaN and ZnO weren't checked against measurements.", "Against denser k-meshes, in three alloys, the semilocal permittivities, stiffnesses and e33 moved by 0.2% at most, and the shears' e by under 2%.", "In 8 polar cells VASP, along our DFT code's patterns of shifts, differed on average by 12.6% in the ions' part of ε33, 1.2% in e33 and 0.3% in C33.", "In 12 nitride alloys, the standard deviation between two or three quasi-random arrangements was 0 to 8% in e33, 1 to 12% in d33f and 0 to 5% in ε33."], "phases": {"wurtzite": {"static_permittivity_33": {"r²SCAN+rVV10": 15.62, "r²SCAN": 15.78, "PBEsol": 16.92, "LDA": 16.45, "HSE06": 15.4}, "static_permittivity_11": {"r²SCAN+rVV10": 10.17, "r²SCAN": 10.19, "PBEsol": 10.82, "LDA": 10.63, "HSE06": 9.85}, "optical_permittivity_33": {"r²SCAN+rVV10": 5.44, "r²SCAN": 5.41, "PBEsol": 5.99, "LDA": 5.93, "HSE06": 5.1}, "optical_permittivity_11": {"r²SCAN+rVV10": 5.27, "r²SCAN": 5.25, "PBEsol": 5.75, "LDA": 5.71, "HSE06": 4.96}, "e33_C_per_m2": {"r²SCAN+rVV10": 2.5, "r²SCAN": 2.48, "PBEsol": 2.65, "LDA": 2.69, "HSE06": 2.56}, "e31_C_per_m2": {"r²SCAN+rVV10": -0.51, "r²SCAN": -0.46, "PBEsol": -0.52, "LDA": -0.57, "HSE06": -0.47}, "e15_C_per_m2": {"r²SCAN+rVV10": -0.22, "r²SCAN": -0.2, "PBEsol": -0.23, "LDA": -0.24, "HSE06": -0.2}, "d33_pm_per_V": {"r²SCAN+rVV10": 20.8, "r²SCAN": 20.8, "PBEsol": 26.0, "LDA": 25.3, "HSE06": 22.2}, "d31_pm_per_V": {"r²SCAN+rVV10": -7.1, "r²SCAN": -6.8, "PBEsol": -8.8, "LDA": -8.8, "HSE06": -7.2}, "d15_pm_per_V": {"r²SCAN+rVV10": -2.4, "r²SCAN": -2.2, "PBEsol": -2.6, "LDA": -2.7, "HSE06": -2.1}, "d33f_pm_per_V": {"r²SCAN+rVV10": 12.77, "r²SCAN": 13.06, "PBEsol": 15.17, "LDA": 14.3, "HSE06": 13.72}, "e31f_C_per_m2": {"r²SCAN+rVV10": -1.93, "r²SCAN": -1.87, "PBEsol": -2.16, "LDA": -2.24, "HSE06": -1.98}, "thickness_coupling_kt2_percent": {"r²SCAN+rVV10": 18.8, "r²SCAN": 18.8, "PBEsol": 21.2, "LDA": 20.9, "HSE06": 20.5}, "C33_GPa": {"r²SCAN+rVV10": 196, "r²SCAN": 190, "PBEsol": 175, "LDA": 188, "HSE06": 187}, "C11_GPa": {"r²SCAN+rVV10": 268, "r²SCAN": 267, "PBEsol": 253, "LDA": 265, "HSE06": 273}, "C12_GPa": {"r²SCAN+rVV10": 132, "r²SCAN": 128, "PBEsol": 127, "LDA": 136, "HSE06": 130}, "C13_GPa": {"r²SCAN+rVV10": 111, "r²SCAN": 107, "PBEsol": 108, "LDA": 117, "HSE06": 110}, "C44_GPa": {"r²SCAN+rVV10": 93, "r²SCAN": 93, "PBEsol": 87, "LDA": 92, "HSE06": 95}, "sound_speed_along_c_km_per_s": {"r²SCAN+rVV10": 7.91, "r²SCAN": 7.83, "PBEsol": 7.59, "LDA": 7.75, "HSE06": 7.82}, "gap_eV": {"r²SCAN+rVV10": 2.57, "r²SCAN": 2.59, "PBEsol": 2.14, "LDA": 2.27, "HSE06": 3.39}, "lattice_constants_A": {"r²SCAN+rVV10": [3.296, 4.933], "r²SCAN": [3.3, 4.953], "PBEsol": [3.303, 4.916], "LDA": [3.278, 4.863], "HSE06": [3.299, 4.937]}, "what_explains_them_in_r²SCAN+rVV10": {"c_over_a": 1.497, "mean_u": 0.4061, "least_and_most_buckling_of_a_column_A": [0.0, 0.63], "volume_per_cation_site_A3": 23.21, "density_g_per_cm3": 3.853, "by_element": {"Al": {"coordination": 3.9, "bond_A": 1.902, "bader_charge_e": 2.49, "born_charge_11_33_e": [2.7, 2.72], "shift_against_N_pm_per_MV_per_cm": 0.31, "shift_against_N_pm_per_percent_of_strain": 1.07}, "Sc": {"coordination": 4.1, "bond_A": 2.089, "bader_charge_e": 1.89, "born_charge_11_33_e": [3.07, 3.39], "shift_against_N_pm_per_MV_per_cm": 0.65, "shift_against_N_pm_per_percent_of_strain": 2.4}, "Ge": {"coordination": 3.9, "bond_A": 1.872, "bader_charge_e": 2.06, "born_charge_11_33_e": [3.19, 3.44], "shift_against_N_pm_per_MV_per_cm": 0.34, "shift_against_N_pm_per_percent_of_strain": 0.59}, "N": {"coordination": 3.4, "bond_A": 1.935, "bader_charge_e": -2.05, "born_charge_11_33_e": [-2.75, -2.91]}}, "largest_shear_stress_that_the_held_shape_leaves_GPa": 1.8, "vacancies'_and_guest_anions'_sites": [{"what": "cation vacancy", "bonded_sites": ["N", "N", "N", "N"], "nearest_dopant_A": 3.1, "nearest_vacancy_A": 4.5}, {"what": "cation vacancy", "bonded_sites": ["N", "N", "N", "N"], "nearest_dopant_A": 3.1, "nearest_vacancy_A": 5.9}, {"what": "cation vacancy", "bonded_sites": ["N", "N", "N", "N"], "nearest_dopant_A": 3.1, "nearest_vacancy_A": 4.5}], "effective_polar_frequency_11_33_per_cm": [577, 421], "ions'_part_of_the_permittivity_33": {"linear": 10.17, "between fields of ±1 MV/cm": 10.16}, "with_the_ions_clamped": {"e33_C_per_m2": -0.46, "C33_GPa": 371}, "ions'_part_of_e33_C_per_m2": {"linear": 2.96, "between strains of ±0.5%": 2.97}}}}, "changes": {"from": "AlN with Sc on 33.3% of the cation sites, stress-free", "the wurtzite phase's static permittivity along c": {"r²SCAN+rVV10": 2.69, "r²SCAN": 2.89, "PBEsol": 3.01, "LDA": 2.69, "HSE06": 2.62, "methods_agree_on_the_sign": "yes"}, "the wurtzite phase's e33, in C/m²": {"r²SCAN+rVV10": -0.02, "r²SCAN": 0.07, "PBEsol": -0.04, "LDA": -0.16, "HSE06": 0.03, "methods_agree_on_the_sign": "no"}, "the wurtzite phase's d33 with its plane clamped, in pm/V": {"r²SCAN+rVV10": 0.71, "r²SCAN": 1.74, "PBEsol": 0.65, "LDA": -0.99, "HSE06": 1.55, "methods_agree_on_the_sign": "no"}, "the wurtzite phase's thickness coupling kt², in %": {"r²SCAN+rVV10": -2.2, "r²SCAN": -0.5, "PBEsol": -2.8, "LDA": -5.5, "HSE06": -0.9, "methods_agree_on_the_sign": "yes"}, "the wurtzite phase's C33, in GPa": {"r²SCAN+rVV10": -13, "r²SCAN": -23, "PBEsol": -10, "LDA": 1, "HSE06": -21, "methods_agree_on_the_sign": "too close to tell"}}, "r²SCAN+rVV10_structure_of_the_wurtzite_phase": {"cell_A": [[9.889, 0.0, 0.0], [0.0, 11.419, 0.0], [0.0, 0.0, 9.866]], "fractional_positions": {"Al": "0.9993 0.0107 0.0069; 0.1608 0.2364 0.0012; 0.9985 0.1611 0.2530; 0.9999 0.0058 0.5063; 0.9922 0.1647 0.7574; 0.1579 0.9195 0.2605; 0.9900 0.4910 0.5134; 0.1706 0.9258 0.7558; 0.3329 0.1700 0.2690; 0.5047 0.4027 0.2793; 0.5032 0.7553 0.0044; 0.5125 0.9181 0.2616; 0.5101 0.7468 0.5075; 0.5014 0.9085 0.7495; 0.8338 0.2456 0.0068; 0.6644 0.1625 0.2620; 0.8277 0.2478 0.5004; 0.8378 0.9224 0.2578; 0.6816 0.5048 0.5029; 0.8447 0.9244 0.7542", "Sc": "0.1687 0.4120 0.2171; 0.9966 0.5092 0.9756; 0.1599 0.7623 0.9750; 0.1676 0.7501 0.5249; 0.3367 0.0033 0.0056; 0.4900 0.2653 0.9807; 0.3339 0.9965 0.4820; 0.3317 0.1651 0.7212; 0.5012 0.4120 0.7036; 0.3366 0.6658 0.2147; 0.3282 0.5012 0.4688; 0.3376 0.6491 0.7770; 0.6721 0.0021 0.0019; 0.8349 0.4131 0.2454; 0.8377 0.7588 0.9902; 0.6712 0.6662 0.2468", "Ge": "0.1460 0.2549 0.4988; 0.1586 0.4044 0.7658; 0.9984 0.6762 0.2549; 0.6771 0.9995 0.5061; 0.6692 0.1656 0.7556; 0.8319 0.4125 0.7579; 0.6463 0.4947 0.9985; 0.8343 0.7499 0.5159; 0.6767 0.6694 0.7567", "N": "0.9971 0.0018 0.2015; 0.1649 0.2273 0.1934; 0.9904 0.1671 0.4475; 0.1331 0.4069 0.4365; 0.0009 0.0072 0.6957; 0.1383 0.2516 0.6912; 0.9920 0.1691 0.9468; 0.1534 0.3931 0.9538; 0.9942 0.5233 0.1923; 0.1500 0.7607 0.2080; 0.9827 0.6573 0.4545; 0.1469 0.9209 0.4504; 0.9946 0.4742 0.7071; 0.1912 0.7663 0.7298; 0.9936 0.6745 0.9433; 0.1559 0.9427 0.9461; 0.3393 0.9974 0.2324; 0.5006 0.2440 0.2120; 0.3001 0.1729 0.4613; 0.5221 0.4337 0.4701; 0.3424 0.9867 0.6970; 0.5138 0.2383 0.7269; 0.3186 0.1693 0.9369; 0.5078 0.4319 0.9141; 0.3455 0.4872 0.2509; 0.5161 0.7675 0.1935; 0.3472 0.6848 0.4505; 0.5301 0.9087 0.4548; 0.3014 0.4795 0.6873; 0.5184 0.7435 0.7007; 0.3428 0.6802 0.9852; 0.5095 0.9074 0.9370; 0.6720 0.9995 0.2110; 0.8335 0.2361 0.1963; 0.6921 0.1479 0.4477; 0.8306 0.4114 0.4554; 0.6746 0.0028 0.7006; 0.8271 0.2489 0.6973; 0.6792 0.1728 0.9432; 0.8127 0.4092 0.9491; 0.6510 0.4882 0.1881; 0.8450 0.7630 0.2071; 0.6789 0.6693 0.4577; 0.8396 0.9129 0.4555; 0.6968 0.5139 0.6934; 0.8152 0.7684 0.7010; 0.6596 0.6577 0.9488; 0.8491 0.9328 0.9402"}}, "run_times": ["one phase's search with PET-MAD, and its r²SCAN+rVV10 relaxations in our DFT code, 2 runs (93 atoms): 446 to 1,018 s each on 8 vCPUs (AMD EPYC).", "r²SCAN+rVV10 relaxations and responses to fields and strains, for 1 phase, in our DFT code (93 atoms): 663 s on 16 vCPUs (AMD EPYC).", "the phases relaxed again in r²SCAN, in our DFT code, with steps from PET-MAD (93 atoms): 36 s on 8 vCPUs (AMD EPYC).", "r²SCAN relaxations and responses to fields and strains, for 1 phase, in our DFT code (93 atoms): 474 s on 16 vCPUs (AMD EPYC).", "the phases relaxed again in PBEsol, in our DFT code, with steps from PET-MAD (93 atoms): 36 s on 8 vCPUs (AMD EPYC).", "PBEsol relaxations and responses to fields and strains, for 1 phase, in our DFT code (93 atoms): 350 s on 16 vCPUs (AMD EPYC).", "the phases relaxed again in LDA, in our DFT code, with steps from PET-MAD (93 atoms): 35 s on 8 vCPUs (AMD EPYC).", "LDA relaxations and responses to fields and strains, for 1 phase, in our DFT code (93 atoms): 362 s on 16 vCPUs (AMD EPYC).", "HSE06 relaxations and responses to fields and strains, for 1 phase, in our DFT code (93 atoms): 176 s on one H200."]}